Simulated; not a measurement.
{"formula": "FePTe", "space_group": "P2_1/c", "property": "band gap", "method": {"name": "HSE06, without phonons or spin–orbit coupling, but for the values that name the coupling", "program": "dft", "known_error": "In our tests on eight compounds of Cr, Fe, Co or Ni without moments, HSE06's gap was always wider than the measured one, by 0.5 to 2.3 eV, about as much as it lay above plain r²SCAN's."}, "notes": ["If this gap lies between the filled and the empty d levels of Fe, HSE06 may overstate it, since in pyrite it sets such levels over 1 eV farther apart than GW does (Zhang and Jiang, 2021, Front. Chem. 9, 747972).", "HSE06's band edges were sought on its k-mesh, at points where the ground state's bands lie at or near their edges, and where its own levels pointed to a narrower gap. So a place that symmetry doesn't fix is usually taken from those bands, and is only rough.", "The change that spin–orbit coupling makes to the gap is from HSE06 made self-consistent with it.", "Coordinates of k are in the reciprocal axes of the conventional cell."], "values": {"band_gap_eV": 1.74, "gap_type": "indirect", "valence_top_at": "near k = (0.4, 0, −0.4)", "conduction_bottom_at": "near k = (0.22, 0.36, 0.17)", "least_direct_gap_eV": 1.86, "least_direct_gap_at": "zone-boundary point k = (0.5, 0, 0)", "band_gap_with_spin_orbit_eV": 1.71, "least_direct_gap_with_spin_orbit_eV": 1.85}, "structure": {"cell": {"a": 6.048, "b": 5.938, "c": 6.032, "beta": 113.32}, "sites": [["Fe", "4e", 0.2044, 0.0172, 0.2041], ["P", "4e", 0.139, 0.1459, 0.8376], ["Te", "4e", 0.3437, 0.6246, 0.1398]], "relaxed_in": "r²SCAN", "starting_structure": "a calculated one from the Alexandria database"}, "ground_state": {"method": "r²SCAN", "program": "dft", "energy_above_hull_meV_per_atom": 74, "band_gap_eV": 1.04, "band_gap_with_spin_orbit_eV": 1.02, "magnetic_order": "none"}, "run_times": {"this_property": ["HSE06 single point with band energies, 2 runs (12 atoms): 15 s (3×3×3 k-mesh, bands at 4 k-points) and 30 s (80 k-points, bands at 9 k-points) on 16 vCPUs (AMD EPYC).", "HSE06+SOC single point with band energies (12 atoms, 3×3×3 k-mesh, bands at 4 k-points): 3.5 min on 16 vCPUs (AMD EPYC).", "Together these used 67 vCPU-minutes."]}}